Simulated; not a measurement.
{"title": "HF breaking the Si–Si dimer bond of (*Si)₂(*SiH)Si(NH₂), on Si(100)-(2×1), with one NH₂ and one H on each dimer, and every NH₂ on the same side of the row", "sort": "cleavage of a dimer bond", "process": "chemical etching, by neutral molecules or atoms in a vacuum, with no ions, light or solvent", "equation": "(*Si)₂(*SiH)Si(NH₂) + HF(g) → (*Si)₂SiF(NH₂) + *SiH₂", "notation": "A star marks an atom that is bound to the rest of the solid, a dot a dangling bond, and (g) one molecule or atom in the gas.", "surface": "Si(100)-(2×1), with one NH₂ and one H on each dimer, and every NH₂ on the same side of the row.", "molecules": ["HF, hydrogen fluoride"], "series": [{"series": "A molecule breaks one of a surface atom's bonds (the proton's relay: none; the surface: Si(100)-(2×1), with one NH₂ and one H on each dimer, and every NH₂ on the same side of the row; the site: 1; the bond: to *SiH (a dimer bond); the atom's end groups: (NH₂); the atom's bonds to the solid: 3)", "what_changes": "the etchant", "here": "HF"}, {"series": "A molecule breaks one of a surface atom's bonds (the etchant: HF; the surface: Si(100)-(2×1), with one NH₂ and one H on each dimer, and every NH₂ on the same side of the row; the site: 1; the bond: to *SiH (a dimer bond); the atom's end groups: (NH₂); the atom's bonds to the solid: 3)", "what_changes": "the proton's relay", "here": "none"}, {"series": "A molecule breaks one of a surface atom's bonds (the etchant: HF; the proton's relay: none; the surface: Si(100)-(2×1), with one NH₂ and one H on each dimer, and every NH₂ on the same side of the row; the site: 1; the atom's end groups: (NH₂); the atom's bonds to the solid: 3; the kind of bond: one to the solid)", "what_changes": "the bond", "here": "to *SiH (a dimer bond)"}, {"series": "A molecule breaks one of a surface atom's bonds (the etchant: HF; the proton's relay: none; the atom's end groups: (NH₂); the atom's bonds to the solid: 3; the kind of bond: one to the solid)", "what_changes": "the surface and its site, and where an atom has unlike bonds the one that breaks", "here": "Si(100)-(2×1), with one NH₂ and one H on each dimer, and every NH₂ on the same side of the row; site 1; (*Si)₂(*SiH)Si(NH₂); bond to *SiH (a dimer bond)"}], "method": {"slab": "The slab was cut from the bulk crystal, with 7 atomic layers and an H-capped back. The lowest 2 layers and their H are held. The top's arrangement is the lowest in DFT of several that annealing with the learned potential PET-MAD-S proposed. For this record DFT relaxed all but the 32 held atoms of the slab's 88 (Si₅₆N₄H₂₈), in a periodic cell of 10.87 by 10.87 Å at 90° (1.18 nm²) that is 25 Å high. The cell's sides and the held atoms' places were set beforehand, with our DFT code, another plane-wave PAW code.", "dft": "Plane-wave PAW DFT in VASP 6.6.1, with a cutoff of 500 eV, a 2×2 mesh of k-points shifted from Γ by 0.5 and 0.5 of a step, Gaussian smearing of 0.01 eV and a dipole correction. Each gas is one molecule in a box, at the same cutoff. The PAW datasets are VASP's F_GW_new, H_GW, N_GW_new and Si, whose projectors are applied in real space on slabs. Structures were converged on r²SCAN+rVV10's own forces, to 0.03 eV/Å unless a doubt says otherwise, by our optimiser, in which a learned potential only chooses the next point. Each energy is then a single point from a fresh start, with its total moment held at a whole number. Where a closed shell on a slab had orbitals that polarise easily, or a narrow gap, a start with opposed moments was tried too, and a triplet if that won, if the gap was narrow or, in r²SCAN+rVV10, if one atom had filled and empty levels close together. A molecule with a small gap was tried at other total moments. Other methods began from r²SCAN+rVV10's moments, and on a slab kept an open shell's total. The lowest state is given, and that search can miss a lower one. The values in HSE06-D3(BJ), rev-vdW-DF2 and RPBE are such single points on r²SCAN+rVV10's structures, and not those methods' own minima or saddles. RPBE has no dispersion term, so can put a state that dispersion binds, as it does a large adsorbed molecule, far too high. Short launches in RPBE start each run, seed its spins, and print the charges of r²SCAN+rVV10's orbitals, which they then hold still. Their energies and forces, of which VASP can warn, aren't used. HSE06's exact exchange is on VASP's coarser grid (PRECFOCK = Fast), which by an estimate puts about 1% of such cases off by 0.02 to 0.05 eV, or over 10% of a small value.", "search": "Paths were searched with the potential PET-MAD (PET-MAD-S 1.6, learned from r²SCAN without spin), with D3(BJ) added. From 1 choice of reacting atoms it relaxed 168 poses with the bonds half made, tried to climb from 18 of them to saddles, and drove the bonds from 16 other starts, and found 8 paths, repeats included. 3 of the lowest paths were then tried in DFT. Each saddle has a negative curvature in DFT, and was followed down on both sides. A lower path, or another reaction altogether, may exist. Any barrier between the gas and the path's start wasn't searched for in DFT. Beside those counts, a second search from 30 new starts, with another learned potential, offered DFT two further paths. The lowest product was also sought by a second search, from new starts. Adsorbed forms were then sought again, by 114 relaxations on PET-MAD, this time also keeping those in which a proton passes to a base. Some began on the nearby NH₂ groups, which was only tried for hydrogen halides. DFT relaxed none of the new forms. ", "zero_point_terms": "They are harmonic, from the vibrations of 12 atoms at and around the reacting bonds, with all the others held. DFT's are from central differences of 0.03 Å, which soften the turning of an X–H, so that a free H₂'s or HF's reads up to about 200i cm⁻¹. "}, "known_errors": ["Where 17 saddles from the same search were set against experiments, mostly for small molecules on silicon and metals, r²SCAN+rVV10's energy from the gas was off by 0.38 eV on average (70% of their mean size), and too low in 16. Against seven measured activation energies of eliminations from silanes, halodisilanes and germanes in the gas, r²SCAN+rVV10 with zero-point terms was off by 0.18 eV on average (8%), and missed our mark on the changes between like reactions (0.28 eV off, or about 100% of their mean size). On those molecules ωB97M-V (7%) and CCSD(T) (5%) met our marks. The highest step of one atom's removal didn't predict the measured activation energies of eight whole etches of Si and SiO₂, and missed our mark. Three of those, all by halogens or their atoms, had a stage for which no path to a stable product was found, and the other five were off by 0.8 eV on average (about 80%). These checks, and any counts of repeated searches, are from calculations in our DFT code, another code. The quickest 26 of 28 steps that were searched afresh in both codes had the same sort of outcome, though in one a search found only a part of the path. Their r²SCAN+rVV10 barriers and other energies differed by a mean 0.018 eV (under 2%), and by at most 0.05 eV but for two reaction energies (0.13 and 0.28 eV), whose searches probably found different products. The other 2 weren't compared.", "In a random 44 steps with a whole barrier, a harder search from another seed moved that by a mean 0.04 eV (3%), and lowered no highest saddle by over 0.05 eV, but in two it found only a barrier 0.3 or 0.5 eV (5 or 48%) higher. Of eight with a partial or stray path, it lowered one by 1.05 eV (75% of those barriers' mean). Of 11 with no barrier, it gave a saddle in one. ", "Energies are electronic ones, extrapolated to no smearing, with no zero-point, thermal or entropy terms and no spin–orbit coupling. They hold for this slab and coverage, and the slab's size wasn't varied for this case.", "A lower adsorbed form may still lie nearby. "], "reacting_bonds": {"mechanism_searched": "The reacting Si atom gains F, and the Si atom from which it parts gains H.", "site_and_mechanism": "directly", "bonds_to_form": ["Si49–F89", "Si52–H90"], "bonds_to_break": ["F89–H90", "Si49–Si52"]}, "outcome": "Three saddles were found on the path. On the way other bonds change, and later change back (in intermediate 1, N73–H90 formed; in intermediate 2, Si49–N73 parted). A proton is held on the way by the surface's own N, so the surface helps this path as a base or a relay would. The acid first replaces the NH₂, and the freed NH₃ then binds again and gives up a proton as the dimer bond parts. That NH₃ is held by only 0.26 eV in r²SCAN+rVV10, so it would more often desorb, and leave the dimer whole. ", "values": [{"quantity": "barrier, with further reactions", "definition": "The energy of saddle 2 less that of intermediate 2. It's the path's largest rise from a minimum to a later saddle. The barrier counts from intermediate 2, in which other bonds have already changed, and so is that of the way on from there. Each method takes its own largest such value, among the sound states that it calculated, so in HSE06-D3(BJ), rev-vdW-DF2 and RPBE it's from intermediate 2 to saddle 3. It isn't that of the equation as written, since other bonds have changed too (in intermediate 2, N73–H90 formed, and Si49–N73 parted).", "eV": {"r²SCAN+rVV10": 0.61, "HSE06-D3(BJ)": 0.6, "rev-vdW-DF2": 0.57, "RPBE": 0.82}, "agreement": "The slab's 3 methods with dispersion span 0.04 eV, or 7% of r²SCAN+rVV10's value.", "zero_point_term_to_add_eV": {"r²SCAN+rVV10": 0.01}}, {"quantity": "saddle's energy from the gas", "definition": "The energy of saddle 1 less that of the reactants apart. It's negative where the saddle lies below the gas's level. Each method takes its own largest such value, among the sound states that it calculated, so in RPBE it's from the reactants apart to saddle 3.", "eV": {"r²SCAN+rVV10": -0.41, "HSE06-D3(BJ)": -0.26, "rev-vdW-DF2": -0.44, "RPBE": 0.08}, "agreement": "The slab's 3 methods with dispersion agree on the sign, and span 0.18 eV, or 44% of r²SCAN+rVV10's value. RPBE, without dispersion, has the opposite sign to r²SCAN+rVV10.", "zero_point_term_to_add_eV": {"r²SCAN+rVV10": 0.13}}, {"quantity": "reverse barrier", "definition": "The energy of saddle 1 less that of the path's end. It's the largest such rise on the way back from the path's end. Each method takes its own largest such value, among the sound states that it calculated, so in RPBE it's from the path's end to saddle 3.", "eV": {"r²SCAN+rVV10": 1.1, "HSE06-D3(BJ)": 1.05, "rev-vdW-DF2": 0.89, "RPBE": 0.88}, "agreement": "The slab's 3 methods with dispersion span 0.21 eV, or 19% of r²SCAN+rVV10's value.", "zero_point_term_to_add_eV": {"r²SCAN+rVV10": 0.11}}, {"quantity": "largest rise, with further reactions", "definition": "Each method's own largest rise from one state to a later one, between the reactants and the products, among the states that it calculated. In r²SCAN+rVV10 it's from intermediate 2 to saddle 2. It isn't that of the equation as written, since other bonds have changed too (in intermediate 2, N73–H90 formed, and Si49–N73 parted).", "eV": {"r²SCAN+rVV10": 0.61, "HSE06-D3(BJ)": 0.6, "rev-vdW-DF2": 0.57, "RPBE": 0.82}, "agreement": "The slab's 3 methods with dispersion span 0.04 eV, or 7% of r²SCAN+rVV10's value.", "zero_point_term_to_add_eV": {"r²SCAN+rVV10": 0.01}}, {"quantity": "adsorption energy", "definition": "The energy of the path's start less that of the reactants apart. It's negative where the gas binds, before it reacts. Only places near the reacting sites were searched.", "eV": {"r²SCAN+rVV10": -0.8, "HSE06-D3(BJ)": -0.74, "rev-vdW-DF2": -0.77, "RPBE": -0.48}, "agreement": "The slab's 3 methods with dispersion agree on the sign, and span 0.06 eV, or 8% of r²SCAN+rVV10's value. RPBE, without dispersion, has the same sign as r²SCAN+rVV10.", "zero_point_term_to_add_eV": {"r²SCAN+rVV10": 0.1}}, {"quantity": "reaction energy", "definition": "The energy of the path's end less that of the reactants apart. It's negative where the step releases energy. The product is the minimum in which this path ends, and may not be the lowest.", "eV": {"r²SCAN+rVV10": -1.5, "HSE06-D3(BJ)": -1.31, "rev-vdW-DF2": -1.34, "RPBE": -0.8}, "agreement": "The slab's 3 methods with dispersion agree on the sign, and span 0.19 eV, or 13% of r²SCAN+rVV10's value. RPBE, without dispersion, has the same sign as r²SCAN+rVV10.", "zero_point_term_to_add_eV": {"r²SCAN+rVV10": 0.03}}, {"quantity": "reaction energy to the lowest product found", "definition": "The same equation's energy, to the lowest product of a separate search over sites and conformers, which a learned potential proposed and DFT relaxed. No path to that product is given. This case's series take this value. Its route or site: directly. In it Si49 is bonded to F89, N73, Si48 and Si41; Si52 is bonded to H90, H80, Si44 and Si43; F89 is bonded to Si49; H90 is bonded to Si52.", "eV": {"r²SCAN+rVV10": -1.57, "HSE06-D3(BJ)": -1.38, "rev-vdW-DF2": -1.4, "RPBE": -0.84}, "agreement": "The slab's 3 methods with dispersion agree on the sign, and span 0.19 eV, or 12% of r²SCAN+rVV10's value. RPBE, without dispersion, has the same sign as r²SCAN+rVV10."}], "rate_constants": {"about": "log₁₀ of rates in s⁻¹ over one saddle at one site, by harmonic transition-state theory. Each takes its method's energies, and r²SCAN+rVV10's quantum vibrations of the atoms that the zero-point terms cover, with those under 50 cm⁻¹ raised to that. The spread is that of the methods with dispersion. It isn't the whole error, since tunnelling, other paths, anharmonic motion and the other atoms' entropy are left out. None is given where a barrier is too low for the theory, or from a molecule that the method binds by under 3kT. They haven't been checked against measurements, and aren't rates of growth or etching.", "tables": [{"of": "From the gas over saddle 1. It's for a free site and an ideal gas at 1 Torr, and holds while adsorbed molecules mostly desorb again. None is given where they would mostly fill the site.", "rates": [{"celsius": 250, "log10_per_second": {"r²SCAN+rVV10": null, "HSE06-D3(BJ)": 3.8, "rev-vdW-DF2": null, "RPBE": 0.7}}, {"celsius": 600, "log10_per_second": {"r²SCAN+rVV10": 4.0, "HSE06-D3(BJ)": 3.1, "rev-vdW-DF2": 4.2, "RPBE": 1.3}, "spread_in_decades": 1.1}]}, {"of": "Backwards from the path's end over saddle 1.", "rates": [{"celsius": 25, "log10_per_second": {"r²SCAN+rVV10": -8.2, "HSE06-D3(BJ)": -7.4, "rev-vdW-DF2": -4.8, "RPBE": -4.2}, "spread_in_decades": 3.4}, {"celsius": 250, "log10_per_second": {"r²SCAN+rVV10": 0.4, "HSE06-D3(BJ)": 0.9, "rev-vdW-DF2": 2.4, "RPBE": 2.7}, "spread_in_decades": 2.0}, {"celsius": 600, "log10_per_second": {"r²SCAN+rVV10": 5.0, "HSE06-D3(BJ)": 5.2, "rev-vdW-DF2": 6.1, "RPBE": 6.3}, "spread_in_decades": 1.1}]}]}, "notes": ["Where two minima follow each other on the path, the saddle between them wasn't located. They can differ in conformation or in bonding.", "No saddle was located between intermediate 1 and intermediate 2. But a chain of 23 DFT points joins them, in steps of at most 0.45 Å for an atom and 0.15 Å for a bond, and in r²SCAN+rVV10 its top lies at -0.58 eV, against -0.41 eV for saddle 1."], "states": {"about": "All of these are r²SCAN+rVV10's, unless a key names another method. An atom's number is its place in the cell, and a bonded neighbour is any atom within about 1.3 times the sum of the covalent radii, which at a saddle can be a mere contact. Energies count from the surface before the step, with any arriving gas far away. An imaginary wavenumber is from DFT's curvature along a direction that the optimiser's model gave, so its size is roughly a lower limit. Stiff vibrations are the harmonic ones above 1300 cm⁻¹, of the atoms around the reacting bonds alone. A slab's gap and edges are those of the whole thin slab at its k-points, surface states and underside included, so they aren't the material's own. Those points omit Γ, so they can overstate even the slab's gap, and serve only to compare states. Where a molecule has no bound empty level, its LUMO is a state of its box. The dipole is the whole cell's, and is positive where its positive end is on top. Bader's charges are left out where their basins were doubtful, and on a slab with covalent bonds between like atoms, where their signs can mislead. Hirshfeld's are on another scale, and are usually several times smaller. ", "in_order": [{"state": "the surface before the step", "is": "a minimum", "lengths_Å": {"Si49–Si52": 2.42}, "stiff_vibrations_per_cm": [1567, 2123, 3480, 3566], "bonded_neighbours_Å": {"Si49": "N73 1.74, Si41 2.36, Si48 2.37, Si52 2.42", "Si52": "H80 1.50, Si43 2.35, Si44 2.36, Si49 2.42"}, "hirshfeld_charges_e": {"Si49": 0.15, "Si52": 0.06}, "gap_eV": {"r²SCAN+rVV10": 1.52, "HSE06-D3(BJ)": 1.96}, "band_edges_from_the_vacuum_eV": {"r²SCAN+rVV10": {"highest_filled": -4.53, "lowest_empty": -3.02}, "HSE06-D3(BJ)": {"highest_filled": -4.82, "lowest_empty": -2.86}}, "dipole_e_Å": 0.43}, {"state": "the arriving gas", "is": "a molecule of HF", "lengths_Å": {"F89–H90": 0.92}, "stiff_vibrations_per_cm": [4055], "bonded_neighbours_Å": {"F89": "H90 0.92", "H90": "F89 0.92"}, "hirshfeld_charges_e": {"F89": -0.22, "H90": 0.22}, "homo_lumo_gap_eV": {"r²SCAN+rVV10": 9.72, "HSE06-D3(BJ)": 10.73}}, {"state": "the path's start", "is": "a minimum", "energy_eV": -0.8, "lengths_Å": {"Si49–F89": 3.41, "Si52–H90": 3.38, "F89–H90": 1.0, "Si49–Si52": 2.41}, "stiff_vibrations_per_cm": [1575, 2145, 2528, 3411, 3507], "bonded_neighbours_Å": {"Si49": "N73 1.79, Si48 2.35, Si41 2.36, Si52 2.41", "Si52": "H80 1.49, Si43 2.35, Si44 2.36, Si49 2.41", "F89": "H90 1.00", "H90": "F89 1.00"}, "hirshfeld_charges_e": {"Si49": 0.15, "Si52": 0.06, "F89": -0.24, "H90": 0.1}, "gap_eV": {"r²SCAN+rVV10": 1.53, "HSE06-D3(BJ)": 1.98}, "dipole_e_Å": 0.19}, {"state": "saddle 1", "is": "a saddle", "energy_eV": -0.41, "lengths_Å": {"Si49–F89": 2.43, "Si52–H90": 3.37, "F89–H90": 1.63, "Si49–Si52": 2.38}, "angles_deg": {"H90–F89–Si49": 64, "Si52–Si49–F89": 74, "F89–H90–Si52": 59, "Si49–Si52–H90": 42}, "stiff_vibrations_per_cm": [1585, 1634, 2151, 2944, 3233, 3482], "bonded_neighbours_Å": {"Si49": "N73 1.88, Si41 2.35, Si48 2.37, Si52 2.38", "Si52": "H80 1.49, Si43 2.35, Si44 2.36, Si49 2.38", "F89": "none", "H90": "N73 1.05"}, "hirshfeld_charges_e": {"Si49": 0.16, "Si52": 0.07, "F89": -0.33, "H90": 0.11}, "gap_eV": {"r²SCAN+rVV10": 1.57, "HSE06-D3(BJ)": 2.01}, "dipole_e_Å": 0.5, "other_bonds_since_the_reactants": "N73–H90 formed"}, {"state": "intermediate 1", "is": "a minimum", "energy_eV": -0.89, "lengths_Å": {"Si49–F89": 1.71, "Si52–H90": 4.5, "F89–H90": 2.26, "Si49–Si52": 2.45}, "other_bonds_since_the_reactants": "N73–H90 formed"}, {"state": "intermediate 2", "is": "a minimum", "energy_eV": -1.1, "lengths_Å": {"Si49–F89": 1.63, "Si52–H90": 3.57, "F89–H90": 3.87, "Si49–Si52": 2.42}, "stiff_vibrations_per_cm": [1631, 1675, 2152, 3374, 3518, 3570], "bonded_neighbours_Å": {"Si49": "F89 1.63, Si41 2.36, Si48 2.36, Si52 2.42", "Si52": "H80 1.49, Si44 2.35, Si43 2.36, Si49 2.42", "F89": "Si49 1.63", "H90": "N73 1.01"}, "hirshfeld_charges_e": {"Si49": 0.18, "Si52": 0.06, "F89": -0.2, "H90": 0.1}, "gap_eV": {"r²SCAN+rVV10": 1.54, "HSE06-D3(BJ)": 1.99}, "dipole_e_Å": 0.44, "other_bonds_since_the_reactants": "N73–H90 formed, and Si49–N73 parted"}, {"state": "saddle 2", "is": "a saddle", "energy_eV": -0.49, "lengths_Å": {"Si49–F89": 1.64, "Si52–H90": 2.49, "F89–H90": 3.39, "Si49–Si52": 3.4}, "angles_deg": {"H90–F89–Si49": 41, "Si52–Si49–F89": 159, "F89–H90–Si52": 115, "Si49–Si52–H90": 45}, "stiff_vibrations_per_cm": [1312, 1563, 1642, 2001, 2881, 3157, 3456], "bonded_neighbours_Å": {"Si49": "F89 1.64, N73 1.90, Si48 2.32, Si41 2.35", "Si52": "H80 1.52, Si44 2.34, Si43 2.34", "F89": "Si49 1.64", "H90": "N73 1.03"}, "hirshfeld_charges_e": {"Si49": 0.26, "Si52": -0.08, "F89": -0.19, "H90": 0.1}, "gap_eV": {"r²SCAN+rVV10": 1.55, "HSE06-D3(BJ)": 1.96}, "dipole_e_Å": 0.83, "other_bonds_since_the_reactants": "N73–H90 formed"}, {"state": "intermediate 3", "is": "a minimum", "energy_eV": -0.55, "lengths_Å": {"Si49–F89": 1.62, "Si52–H90": 2.19, "F89–H90": 3.51, "Si49–Si52": 3.85}, "other_bonds_since_the_reactants": "N73–H90 formed"}, {"state": "saddle 3", "is": "a saddle", "energy_eV": -0.52, "lengths_Å": {"Si49–F89": 1.62, "Si52–H90": 1.91, "F89–H90": 3.7, "Si49–Si52": 3.86}, "angles_deg": {"H90–F89–Si49": 32, "Si52–Si49–F89": 152, "F89–H90–Si52": 143, "Si49–Si52–H90": 33}, "imaginary_wavenumber_per_cm": 852, "stiff_vibrations_per_cm": [1308, 1374, 1568, 2071, 3236, 3476], "bonded_neighbours_Å": {"Si49": "F89 1.62, N73 1.82, Si48 2.33, Si41 2.35", "Si52": "H80 1.51, Si44 2.35, Si43 2.35", "F89": "Si49 1.62", "H90": "N73 1.24"}, "hirshfeld_charges_e": {"Si49": 0.29, "Si52": -0.04, "F89": -0.18, "H90": 0.02}, "gap_eV": {"r²SCAN+rVV10": 1.57, "HSE06-D3(BJ)": 2.02}, "dipole_e_Å": 0.69, "other_bonds_since_the_reactants": "N73–H90 formed"}, {"state": "the path's end", "is": "a minimum", "energy_eV": -1.5, "lengths_Å": {"Si49–F89": 1.63, "Si52–H90": 1.48, "F89–H90": 5.33, "Si49–Si52": 4.25}, "stiff_vibrations_per_cm": [1556, 2150, 2202, 3507, 3626], "bonded_neighbours_Å": {"Si49": "F89 1.63, N73 1.70, Si48 2.34, Si41 2.35", "Si52": "H90 1.48, H80 1.50, Si44 2.35, Si43 2.35", "F89": "Si49 1.63", "H90": "Si52 1.48"}, "hirshfeld_charges_e": {"Si49": 0.27, "Si52": 0.11, "F89": -0.19, "H90": -0.08}, "gap_eV": {"r²SCAN+rVV10": 1.57, "HSE06-D3(BJ)": 2.02}, "dipole_e_Å": 0.5}]}, "structures": {"about": "Positions in Å of the reacting groups and the atoms that hold them, with the vacuum along +z. The minima and saddles are r²SCAN+rVV10's. The slab is periodic in its plane, so two bonded atoms may be printed a cell apart.", "the path's start": "Si41 4.17 6.74 13.77; Si43 4.01 1.42 13.71; Si44 6.73 4.15 13.73; Si48 1.43 4.00 13.68; Si49 3.22 4.91 14.91; Si52 4.93 3.21 14.93; N73 2.81 5.28 16.61; H80 5.27 2.83 16.33; F89 5.08 5.61 17.68; H90 4.16 5.47 17.32", "saddle 1": "Si41 4.17 6.77 13.77; Si43 4.02 1.41 13.70; Si44 6.72 4.15 13.75; Si48 1.46 4.01 13.66; Si49 3.28 4.90 14.87; Si52 4.93 3.18 14.94; N73 2.53 5.14 16.58; H80 5.25 2.78 16.34; F89 4.93 5.60 16.52; H90 3.43 5.30 17.09", "saddle 2": "Si41 4.18 6.75 13.78; Si43 4.08 1.45 13.75; Si44 6.72 4.09 13.75; Si48 1.39 3.97 13.61; Si49 2.61 5.43 14.94; Si52 5.09 3.09 15.09; N73 2.69 4.71 16.69; H80 5.87 2.28 16.11; F89 1.53 6.55 15.46; H90 3.57 4.17 16.75", "saddle 3": "Si41 4.16 6.77 13.76; Si43 4.09 1.43 13.74; Si44 6.73 4.07 13.75; Si48 1.36 4.00 13.63; Si49 2.56 5.51 14.93; Si52 5.33 2.84 15.17; N73 3.08 4.62 16.43; H80 6.27 1.87 15.85; F89 1.53 6.57 15.60; H90 4.03 3.89 16.09", "the path's end": "Si41 4.15 6.77 13.75; Si43 4.03 1.39 13.73; Si44 6.77 4.13 13.72; Si48 1.37 4.02 13.69; Si49 2.64 5.49 15.00; Si52 5.66 2.50 15.00; N73 3.32 4.63 16.29; H80 6.71 1.45 15.15; F89 1.57 6.58 15.56; H90 5.31 2.87 16.40"}, "run_times": ["search for the step's paths with the learned potential PET-MAD and D3(BJ) (90 atoms): 2,678 s on 16 vCPUs (AMD EPYC).", "starts for a second search with the learned potential PET-MAD and D3(BJ) (90 atoms): 274 s on 8 vCPUs (AMD EPYC).", "searches for saddles and their ends with a learned potential, and not DFT (90 atoms): 37 s on one shared H100.", "single points on a second search's paths with the learned potential PET-MAD and D3(BJ) (90 atoms): 51 s on 4 vCPUs (AMD EPYC).", "search for the lowest product with the learned potential PET-MAD and D3(BJ) (90 atoms): 317 s on 16 vCPUs (AMD EPYC).", "first guesses at the step's saddles with the learned potential PET-MAD and D3(BJ) (90 atoms): 190 s on 16 vCPUs (Intel Xeon).", "relaxations with a learned potential, and not DFT (90 atoms): 45 s on one shared H100.", "checks of the proposed structures with the learned potential PET-MAD and D3(BJ) (90 atoms): 19 s on 8 vCPUs (AMD EPYC).", "search for adsorbed complexes with the learned potential PET-MAD and D3(BJ), 2 runs (90 atoms): 192 to 343 s each on 16 vCPUs (AMD EPYC, Intel Xeon).", "single points of a molecule or a capped cluster in HSE06-D3(BJ), ωB97M-V, r²SCAN+rVV10, in a triple-zeta basis, in PySCF (25 atoms): 318 s on 16 vCPUs (Intel Xeon).", "single points of a molecule or a capped cluster in HSE06-D3(BJ), ωB97M-V, r²SCAN+rVV10, in a triple-zeta basis, in PySCF (2 atoms): 10 s on 8 vCPUs (AMD EPYC)."]}